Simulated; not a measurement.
{"formula": "Mg4TeSe3", "space_group": "R3m", "property": "spin–orbit splittings at the band edges", "method": {"name": "r²SCAN with spin–orbit coupling", "program": "dft", "known_error": "In our tests on 11 semiconductors with no atom heavier than tellurium, r²SCAN's split-off energies were typically 5% under the measured ones (in Carrier and Wei, arXiv:cond-mat/0403409), while its gaps are usually too narrow, and its spin splittings have had only one test against measurement (Sakano et al., arXiv:1205.3005)."}, "notes": ["The bands, and so the gap, were made self-consistent with spin–orbit coupling, with no atom moved.", "The remaining notes are on the crystal's structure and ground state.", "The gap in r²SCAN+rVV10 is typically 20 to 30% too narrow, by our tests.", "With spin–orbit coupling a gap in r²SCAN+rVV10 is usually too narrow, so it needn't be nearer the real one than the gap without."], "values": {"r²SCAN_gap_without_the_coupling_eV": 2.23, "r²SCAN_gap_with_the_coupling_eV": 1.96, "valence_top_at": "Γ", "conduction_bottom_at": "Γ", "valence_spin_splitting_meV": 0, "valence_spin_splitting_coefficient_α_eV_Å": "under 0.05", "conduction_spin_splitting_meV": 0, "conduction_spin_splitting_coefficient_α_eV_Å": "under 0.05"}, "structure": {"cell": {"a": 4.278, "c": 42.019}, "sites": [["Mg", "3a", 0, 0, 0], ["Mg", "3a", 0, 0, 0.2403], ["Mg", "3a", 0, 0, 0.4936], ["Mg", "3a", 0, 0, 0.7467], ["Te", "3a", 0, 0, 0.3065], ["Se", "3a", 0, 0, 0.0611], ["Se", "3a", 0, 0, 0.5547], ["Se", "3a", 0, 0, 0.8078]], "relaxed_in": "r²SCAN+rVV10", "starting_structure": "a calculated one, made by putting other elements into a structure from the Materials Project or the Crystallography Open Database and relaxing it with the learned potential PET-OMat"}, "ground_state": {"method": "r²SCAN+rVV10", "program": "dft", "energy_above_hull_meV_per_atom": 38, "magnetic_order": "none"}, "notes_on_the_results": {"notes": ["Without the coupling, neither edge is a threefold level that lies clear of the other bands, so no split-off energy is given.", "Spins at the valence edge: the band's two branches lie within 1 meV of each other. Near Γ they have no splitting that is linear in k, or one with a coefficient under 0.05 eV Å.", "Spins at the conduction edge: the band's two branches lie within 1 meV of each other. Near Γ they have no splitting that is linear in k, or one with a coefficient under 0.05 eV Å."]}, "run_times": {"this_property": ["r²SCAN single point, 2 runs (8 atoms): 9 s (49 k-points) and 17 s (196 k-points) on 4 vCPUs (AMD EPYC).", "r²SCAN single point with band energies, 2 runs (8 atoms, 49 k-points): 11 s (bands at 8 k-points) and 24 s (bands at 41 k-points) on 4 vCPUs (AMD EPYC).", "r²SCAN+SOC single point with band energies (8 atoms, 49 k-points, with a search for the band edges): 42 s on 16 vCPUs (AMD EPYC).", "Together these used 15 vCPU-minutes."]}}